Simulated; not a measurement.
{"formula": "CsBaTaS4", "space_group": "P2_1/m", "property": "effective masses", "method": {"name": "r²SCAN+rVV10 without spin–orbit coupling or phonons, as the bare bands' conductivity masses, averaged over each edge's carriers at 300 K", "program": "The DFT code and BoltzTraP2 26.3.1", "known_error": "In our tests against HSE06 with spin–orbit coupling, r²SCAN's mean masses were 8% off for the electrons of 12 semiconductors and 13% off for the holes of nine, which were mostly too light."}, "notes": ["A carrier's mass is the harmonic mean over directions.", "The distance to the next band is the least at one k-point, among the states within 0.1 eV of the edge.", "Coordinates of k are in the reciprocal axes of the conventional cell.", "The remaining notes are on the crystal's structure and ground state.", "The gap in r²SCAN+rVV10 is typically 20 to 30% too narrow, by our tests."], "caution": "The crystal's structure or ground state is in some doubt; see the notes after the results.", "structure": {"cell": {"a": 7.05, "b": 7.027, "c": 9.636, "beta": 108.9}, "sites": [["Cs", "2e", 0.1905, 0.25, 0.4234], ["Ba", "2e", 0.2734, 0.25, 0.96], ["Ta", "2e", 0.6919, 0.25, 0.8037], ["S", "2e", 0.8705, 0.25, 0.0473], ["S", "2e", 0.9006, 0.25, 0.6675], ["S", "4f", 0.5144, 0.006, 0.2421]], "relaxed_in": "r²SCAN+rVV10", "starting_structure": "a calculated one from the Alexandria database"}, "values": {"electron_mass_mₑ": 1.7, "electron_masses_by_direction_mₑ": {"along b": 0.85, "along c": 2.5, "normal to the bc plane": 4.8}, "electron_density_of_states_mass_mₑ": 2.4, "effective_density_of_conduction_states_at_300_K_per_cm3": 9.2e+19, "conduction_bottom_at": "Γ", "distance_to_the_next_conduction_band_eV": 0.21, "hole_mass_mₑ": 1.8, "hole_masses_by_direction_mₑ": {"along b": 0.69, "at 8° from a": 4.3, "at 8° from the normal to the ab plane": 29}, "hole_density_of_states_mass_mₑ": 3.7, "effective_density_of_valence_states_at_300_K_per_cm3": 1.8e+20, "valence_top_at": "near k = (0.38, 0, 0.31)", "distance_to_the_next_valence_band_eV": 0.03}, "ground_state": {"method": "r²SCAN+rVV10", "program": "dft", "energy_above_hull_meV_per_atom": 22, "magnetic_order": "none"}, "notes_on_the_results": {"notes": ["The remaining notes are on the crystal's structure and ground state.", "The crystal lies 22 meV per atom above another structure of this formula, one built by analogy with a form of RbBaTaS₄, in space group Pnma."]}, "run_times": {"this_property": ["r²SCAN+rVV10 single point with band energies, 5 runs (14 atoms, 24 k-points): from 7 s (bands at 39 k-points) to 27 s (bands at 320 k-points) on 16 vCPUs (Intel Xeon), summing to 94 s.", "r²SCAN+rVV10 single point with band energies (14 atoms, 24 k-points, bands at 1 k-point): 15 s on 4 vCPUs (Intel Xeon).", "BoltzTraP2, band interpolation and Boltzmann transport (14 atoms, 9 bands, 506 irreducible k-points): 3 s on 4 vCPUs (AMD EPYC).", "Together these used 26 vCPU-minutes."]}}